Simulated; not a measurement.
{"material": "amorphous SiO₂/largely crystalline HfO₂ with an oxide layer of 75% Ta and 25% Mg", "family": "dipole layers between amorphous silica and largely crystalline hafnia", "design": {"dopant": "Mg", "codopant": "Ta", "share": 75}, "added_cations_1e14_per_cm2": {"Mg": 1.81, "Ta": 5.44}, "method": "Learned potentials made this structure. NEP89 quenched the two films, and PET-MAD relaxed them, and then, with every mass set to 25 u, melted the middle of the stack at 5000 K, held it at 3200 K for 4.5 ps, cooled it to 1400 K in 9 ps and then to 100 K, and relaxed it. r²SCAN at 500 eV (PAW, Γ point, dipole correction) then relaxed it for up to 12 steps, towards 0.12 eV/Å. Atoms tagged 0 stayed where the potentials put them, and those tagged 2 moved as one body. The undoped stacks' and crystalline oxides' values were calculated beforehand in the DFT code, with the same PAW files. A threshold shift is the vacuum step of a blank, which is the same stack with a layer of HfO₂, less this stack's.", "check_against_measurements": "This method missed its check: for six elements, differences between mean shifts were 0.32 V off, where 0.25 was allowed and predicting no change gives 0.44. That supports a large change's direction, and not its size. The other quantities are unchecked.", "limits": "There is no silicon channel, gate metal or fixed charge, and the layer was put at the interface by hand. The potentials have no explicit long-range electrostatics. PET-MAD's energies favour large dipoles more than r²SCAN's do, so it probably exaggerates differences between layers. The slab's free faces can set its gap. The melt's height is fixed by an assumed volume for each oxide, which the added thickness mostly repeats.", "note": "This is one small glass. Its step scatters from glass to glass by 0.6 to 1.2 V, depending on the layer, so only the mean of many is a prediction. A state's shares are as the DFT code divides it among the atoms, and another division would give other shares.", "zero_of_the_shifts": "The blank only adds HfO₂ to HfO₂, which should shift nothing, yet its vacuum step lies 0.26 ± 0.05 V from that of the stack with no layer, for an unknown cause. So the zero of these shifts is unsure by about that much, and those from the blank were mostly more negative than the measured ones. This layer's mean shift is negative from the blank and positive from the stack with no layer, so the calculation doesn't show which way it moves a threshold.", "threshold_shift_of_all_cells_V": {"mean": -0.148, "standard_error": 0.067, "cells": 127, "mean_from_the_stack_with_no_layer": 0.116}, "r2SCAN": {"vacuum_step_hafnia_less_silica_eV": -1.5, "slab_gap_eV": 3.867, "highest_filled_state_shares": {"O": 0.95, "Si": 0.0, "Hf": 0.03, "Ta": 0.01, "Mg": 0.01}, "lowest_empty_state_shares": {"O": 0.36, "Si": 0.01, "Hf": 0.09, "Ta": 0.54, "Mg": 0.0}, "threshold_shift_V": -0.093, "largest_force_left_eV_per_angstrom": 0.11, "dopants": {"Mg": {"effective_coordination_number": 4.29, "oxygen_bond_angstrom": 2.046, "share_of_its_oxygens_on_Si": 0.0, "share_of_its_oxygens_on_Hf": 0.75}, "Ta": {"effective_coordination_number": 4.22, "oxygen_bond_angstrom": 1.884, "share_of_its_oxygens_on_Si": 0.32, "share_of_its_oxygens_on_Hf": 0.36}}, "Si_O_Si_bridges": 44, "oxygens_on_one_Si": 8, "O_O_bonds": 0}, "structure_from_the_learned_potentials": {"cell_angstrom": [10.5, 10.5, 29.0], "elements": "O O O Si O O Si O O Si Si Si O O Si Si O Si O Si O Si Si Si O O Si O Si O O O Si Si O O Si O O Si O O Si O O O O O O O O O O Si O Si Si O O Si O O O O O O O O Si O O O O O O O Hf Hf Hf Hf Hf Hf O Hf O Hf O O O O Hf O Hf O O O Hf O O Hf O O O O O O Hf Hf O O O O Hf Hf O O O O O O O O O O Hf O O O O O Hf Hf Hf Hf O Hf O Hf O O O O O Hf O Ta O O Ta Ta O Ta Ta O O O O O O Ta O O O Mg O O O Mg O", "tags": "1001000010000011101111011111001000101000010000101111001100011000011101012112222121111112122211222211221111112121212121112122212122112222121212211111111111111111111111111", "positions_angstrom": [[1.395, 2.532, 10.845], [1.394, 6.51, 7.293], [8.62, 4.161, 5.035], [0.572, 6.769, 10.996], [8.257, 10.079, 8.575], [5.277, 7.773, 5.507], [3.845, 8.242, 6.075], [9.301, 0.424, 6.474], [5.212, 8.316, 10.011], [4.896, 7.31, 8.786], [1.675, 0.043, 8.661], [8.517, 4.153, 8.163], [9.757, 8.275, 7.207], [2.667, 0.768, 7.624], [8.448, 9.203, 9.921], [6.941, 2.187, 11.258], [4.63, 3.127, 14.276], [6.628, 7.547, 6.361], [4.159, 6.04, 9.595], [2.826, 1.744, 10.684], [3.841, 2.324, 9.586], [6.241, 8.155, 11.261], [4.367, 3.67, 6.078], [4.53, 7.39, 13.325], [9.795, 9.659, 10.667], [8.571, 2.347, 11.293], [8.309, 6.298, 10.443], [0.95, 8.109, 11.846], [2.022, 5.938, 5.91], [6.277, 7.185, 7.928], [7.293, 9.348, 11.015], [3.202, 4.806, 5.944], [3.911, 0.792, 6.613], [8.727, 9.536, 7.124], [6.648, 0.918, 12.286], [3.847, 7.892, 7.679], [10.423, 9.353, 12.162], [3.892, 2.138, 5.655], [4.679, 3.568, 7.667], [0.535, 7.675, 8.013], [0.061, 2.708, 6.204], [6.41, 2.226, 9.67], [7.195, 4.681, 5.706], [7.486, 8.92, 6.293], [1.434, 8.998, 8.257], [0.747, 5.16, 5.193], [8.421, 7.633, 9.507], [3.81, 9.864, 5.832], [0.303, 7.072, 9.45], [6.047, 3.315, 12.022], [5.651, 8.417, 12.742], [3.655, 1.882, 12.095], [7.202, 4.192, 7.243], [10.064, 4.243, 5.855], [6.926, 6.646, 11.246], [3.401, 5.772, 11.05], [5.148, 2.332, 8.596], [7.341, 6.294, 5.644], [0.371, 0.977, 8.46], [4.522, 3.194, 12.604], [2.333, 0.257, 10.148], [2.702, 7.331, 5.321], [9.688, 4.899, 7.306], [8.979, 2.593, 8.28], [5.714, 4.137, 5.228], [1.78, 5.707, 10.974], [3.803, 4.453, 11.883], [8.244, 4.94, 9.55], [9.943, 1.676, 7.328], [3.694, 7.036, 12.002], [5.21, 1.019, 7.609], [0.426, 0.366, 12.567], [9.941, 0.846, 23.965], [5.628, 6.365, 16.839], [1.183, 4.299, 18.156], [1.192, 3.239, 21.949], [2.944, 4.656, 22.43], [1.192, 1.993, 23.537], [8.198, 7.238, 23.54], [8.198, 8.654, 19.859], [6.444, 4.657, 22.429], [8.227, 3.245, 19.747], [2.929, 4.332, 20.204], [6.307, 5.669, 18.549], [4.35, 6.653, 19.286], [2.866, 0.329, 18.542], [3.088, 4.792, 16.274], [8.203, 8.487, 21.957], [4.26, 1.745, 17.671], [1.194, 5.766, 22.15], [9.945, 9.902, 22.443], [1.195, 8.488, 21.957], [1.178, 3.026, 19.761], [9.961, 9.805, 20.268], [9.948, 8.534, 23.919], [2.943, 8.536, 23.913], [8.193, 1.991, 23.535], [2.941, 3.289, 23.905], [4.711, 0.413, 14.349], [4.993, 4.99, 15.621], [9.942, 3.287, 23.91], [4.692, 0.518, 22.146], [9.998, 4.373, 20.331], [4.828, 9.813, 18.357], [6.436, 9.732, 20.399], [8.059, 9.985, 18.344], [4.875, 8.452, 19.858], [2.954, 5.566, 18.241], [4.695, 5.77, 22.142], [1.248, 1.611, 18.175], [6.441, 3.287, 23.901], [4.759, 4.295, 18.253], [2.941, 9.904, 22.439], [6.4, 0.632, 18.099], [2.948, 6.093, 23.958], [8.04, 1.895, 14.412], [8.195, 0.514, 22.151], [8.181, 4.8, 18.46], [9.658, 7.38, 19.465], [3.005, 1.753, 20.005], [2.943, 0.848, 23.961], [6.72, 7.365, 19.512], [1.191, 0.516, 22.152], [4.69, 3.244, 21.946], [6.443, 9.905, 22.438], [6.38, 4.396, 20.326], [6.445, 6.094, 23.957], [9.816, 3.637, 16.046], [8.199, 3.239, 21.949], [8.196, 5.767, 22.146], [10.005, 0.485, 18.326], [4.615, 3.055, 19.818], [4.692, 1.994, 23.531], [4.696, 7.24, 23.536], [9.944, 6.092, 23.962], [9.945, 4.654, 22.434], [9.85, 1.946, 19.804], [1.195, 7.239, 23.541], [1.529, 6.57, 19.275], [6.446, 8.536, 23.91], [2.941, 9.4, 20.178], [4.694, 8.492, 21.954], [6.441, 0.847, 23.959], [0.984, 8.318, 19.832], [6.374, 1.958, 19.576], [10.397, 2.115, 11.96], [6.268, 1.276, 16.146], [9.43, 8.867, 13.308], [6.626, 0.595, 14.18], [4.005, 1.58, 15.697], [5.107, 6.068, 14.003], [2.525, 8.643, 15.825], [8.198, 2.852, 16.06], [9.604, 6.181, 11.439], [7.459, 9.611, 14.8], [2.353, 2.191, 15.45], [1.146, 9.575, 18.246], [6.792, 4.049, 15.983], [3.604, 8.185, 14.388], [9.367, 9.116, 15.289], [9.036, 7.754, 16.339], [0.847, 8.727, 15.152], [0.125, 3.175, 13.297], [1.296, 3.609, 16.248], [8.255, 2.035, 17.831], [9.722, 0.173, 16.344], [2.721, 7.351, 17.07], [10.14, 5.617, 18.794], [3.1, 10.357, 16.415]]}, "structure_after_r2SCAN": {"cell_angstrom": [10.5, 10.5, 29.0], "elements": "O O O Si O O Si O O Si Si Si O O Si Si O Si O Si O Si Si Si O O Si O Si O O O Si Si O O Si O O Si O O Si O O O O O O O O O O Si O Si Si O O Si O O O O O O O O Si O O O O O O O Hf Hf Hf Hf Hf Hf O Hf O Hf O O O O Hf O Hf O O O Hf O O Hf O O O O O O Hf Hf O O O O Hf Hf O O O O O O O O O O Hf O O O O O Hf Hf Hf Hf O Hf O Hf O O O O O Hf O Ta O O Ta Ta O Ta Ta O O O O O O Ta O O O Mg O O O Mg O", "tags": "1001000010000011101111011111001000101000010000101111001100011000011101012112222121111112122211222211221111112121212121112122212122112222121212211111111111111111111111111", "positions_angstrom": [[1.338, 2.531, 10.784], [1.394, 6.51, 7.293], [8.62, 4.161, 5.035], [0.512, 6.774, 11.004], [8.257, 10.079, 8.575], [5.277, 7.773, 5.507], [3.845, 8.242, 6.075], [9.301, 0.424, 6.474], [5.214, 8.341, 9.979], [4.896, 7.31, 8.786], [1.675, 0.043, 8.661], [8.517, 4.153, 8.163], [9.757, 8.275, 7.207], [2.667, 0.768, 7.624], [8.452, 9.199, 9.91], [6.894, 2.199, 11.214], [4.494, 3.291, 14.158], [6.628, 7.547, 6.361], [4.135, 6.039, 9.528], [2.783, 1.764, 10.648], [3.835, 2.317, 9.573], [6.229, 8.192, 11.235], [4.367, 3.67, 6.078], [4.342, 7.545, 13.158], [9.805, 9.672, 10.636], [8.522, 2.316, 11.276], [8.263, 6.299, 10.436], [0.848, 8.09, 11.912], [2.022, 5.938, 5.91], [6.277, 7.185, 7.928], [7.307, 9.355, 11.006], [3.202, 4.806, 5.944], [3.911, 0.792, 6.613], [8.727, 9.536, 7.124], [6.471, 0.907, 12.139], [3.847, 7.892, 7.679], [10.345, 9.368, 12.164], [3.892, 2.138, 5.655], [4.679, 3.568, 7.667], [0.535, 7.675, 8.013], [0.061, 2.708, 6.204], [6.421, 2.272, 9.624], [7.195, 4.681, 5.706], [7.486, 8.92, 6.293], [1.434, 8.998, 8.257], [0.747, 5.16, 5.193], [8.404, 7.628, 9.5], [3.81, 9.864, 5.832], [0.282, 7.103, 9.457], [6.014, 3.348, 11.97], [5.561, 8.503, 12.671], [3.585, 1.973, 12.059], [7.202, 4.192, 7.243], [10.064, 4.243, 5.855], [6.886, 6.67, 11.24], [3.329, 5.832, 10.953], [5.148, 2.332, 8.596], [7.341, 6.294, 5.644], [0.371, 0.977, 8.46], [4.47, 3.287, 12.497], [2.324, 0.257, 10.149], [2.702, 7.331, 5.321], [9.688, 4.899, 7.306], [8.979, 2.593, 8.28], [5.714, 4.137, 5.228], [1.712, 5.703, 10.944], [3.785, 4.542, 11.777], [8.211, 4.937, 9.548], [9.943, 1.676, 7.328], [3.571, 7.174, 11.804], [5.21, 1.019, 7.609], [0.388, 0.367, 12.578], [9.628, 1.227, 23.66], [5.464, 6.661, 16.526], [0.862, 4.637, 17.838], [0.879, 3.62, 21.644], [2.631, 5.038, 22.126], [0.878, 2.375, 23.232], [7.884, 7.62, 23.236], [7.903, 8.984, 19.576], [6.131, 5.039, 22.125], [7.933, 3.606, 19.46], [2.63, 4.707, 19.879], [6.018, 6.038, 18.293], [4.061, 6.981, 18.981], [2.549, 0.672, 18.288], [2.789, 5.113, 16.006], [7.89, 8.869, 21.653], [4.023, 2.072, 17.431], [0.88, 6.148, 21.845], [9.631, 10.284, 22.138], [0.882, 8.87, 21.652], [0.864, 3.403, 19.46], [9.644, 10.173, 19.971], [9.634, 8.916, 23.615], [2.63, 8.918, 23.608], [7.88, 2.373, 23.23], [2.628, 3.67, 23.601], [4.499, 0.546, 14.195], [4.756, 5.184, 15.483], [9.629, 3.669, 23.606], [4.379, 0.9, 21.842], [9.701, 4.752, 20.021], [4.5, 10.118, 18.076], [6.125, 10.132, 20.062], [7.783, 10.277, 18.048], [4.552, 8.781, 19.568], [2.63, 5.896, 17.944], [4.382, 6.152, 21.837], [0.945, 1.956, 17.904], [6.128, 3.669, 23.596], [4.49, 4.634, 17.906], [2.628, 10.286, 22.135], [6.111, 0.902, 17.964], [2.635, 6.475, 23.654], [7.793, 1.968, 14.181], [7.882, 0.896, 21.846], [7.878, 5.156, 18.186], [9.357, 7.69, 19.34], [2.71, 2.121, 19.723], [2.63, 1.23, 23.657], [6.399, 7.741, 19.241], [0.878, 0.898, 21.847], [4.377, 3.626, 21.642], [6.129, 10.287, 22.134], [6.058, 4.768, 20.03], [6.132, 6.476, 23.653], [9.533, 3.81, 15.766], [7.886, 3.62, 21.644], [7.882, 6.149, 21.842], [9.706, 0.835, 18.086], [4.318, 3.417, 19.507], [4.378, 2.376, 23.226], [4.383, 7.622, 23.232], [9.63, 6.474, 23.658], [9.631, 5.035, 22.13], [9.561, 2.31, 19.553], [0.882, 7.621, 23.237], [1.207, 6.945, 18.914], [6.133, 8.918, 23.606], [2.63, 9.76, 19.906], [4.381, 8.874, 21.65], [6.127, 1.229, 23.655], [0.67, 8.659, 19.557], [6.074, 2.326, 19.351], [10.354, 2.098, 11.92], [6.06, 1.426, 15.959], [9.223, 8.953, 13.225], [6.409, 0.628, 14.046], [3.788, 1.808, 15.479], [4.838, 6.2, 13.84], [2.329, 8.938, 15.549], [7.931, 2.997, 15.793], [9.551, 6.171, 11.434], [7.219, 9.647, 14.735], [2.167, 2.48, 15.206], [0.838, 9.926, 17.998], [6.574, 4.227, 15.73], [3.381, 8.412, 14.116], [9.145, 9.274, 15.202], [8.962, 7.96, 16.36], [0.619, 8.968, 14.966], [0.072, 3.19, 13.231], [1.018, 3.888, 15.92], [7.97, 2.322, 17.63], [9.435, 0.44, 16.092], [2.531, 7.694, 16.82], [9.81, 6.0, 18.44], [2.799, 10.659, 16.195]]}, "run_times": ["melt and quench of 2 cells with the learned potential PET-MAD, 64 runs (169 atoms): 2,224 to 4,476 s each on 4 vCPUs (AMD EPYC, Intel Xeon).", "r²SCAN relaxation, 128 runs (169 atoms): 119 to 1,225 s each on 16 vCPUs (AMD EPYC, Intel Xeon).", "HSE06 single point, 4 runs (169 atoms): 440 to 830 s each on 16 vCPUs (AMD EPYC, Intel Xeon)."]}